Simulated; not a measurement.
{"formula": "Y2(CO3)3", "space_group": "I2_13", "property": "point defect", "of": {"defect": "interstitial Li"}, "method": {"name": "HSE06 supercell at one k-point, with the atoms held where r²SCAN left them after a search in PBEsol, and corrected for its size", "program": "VASP 6.6.1, with our DFT code for the band gap and the permittivities, and pydefect 0.10.1 for the correction"}, "notes": ["Charges from +1 to −3 were calculated, in a supercell of 112 atoms whose images lie 12.9 Å apart. There, at one mean-value k-point, away from Γ, VASP relaxed eleven defect structures with PBEsol, and then, with r²SCAN, the best at each charge that the defect held. A relaxation stops, often at its first step in the second functional, once it is predicted to gain under 4 meV more in the first or 8 meV in the second, and that gain is counted. One that runs out of steps may have up to 50 meV left. The size correction (after Kumagai and Oba) uses a static permittivity of 7.4.", "Only its likeliest places were calculated, so a lower one may have been missed. Only the nearest neighbours are listed, so longer bonds may be left out.", "The remaining notes are on the crystal's structure and ground state.", "The gap in r²SCAN is typically 20 to 30% too narrow, by our tests."], "caution": "Some of these results are doubtful; see the notes after them.", "values": {"host_band_gap_eV": 7.73, "stable_charges": [1, 0], "further_charges_may_be_stable": true, "transition_levels": [{"charges": "+1/0", "above_valence_band_eV": 6.01, "below_conduction_band_eV": 1.72}]}, "structure": {"cell": {"a": 9.12}, "sites": [["Y", "8a", 0.0281, 0.0281, 0.0281], ["C", "12b", 0.3371, 0, 0.25], ["O", "12b", 0.4778, 0, 0.25], ["O", "24c", 0.0032, 0.3723, 0.2694]], "relaxed_in": "r²SCAN", "starting_structure": "a guess, made by putting other elements into another crystal's structure, and relaxing or resizing it with learned potentials"}, "ground_state": {"method": "r²SCAN", "program": "our DFT code", "energy_above_hull_meV_per_atom": 0, "magnetic_order": "none"}, "notes_on_the_results": {"notes": ["VASP then ran HSE06 on five of the defect's structures and on the perfect cell, with the atoms held. Those are the states that were stable in r²SCAN or might become so, and the hybrid hasn't tested any other charge. The valence-band top is the perfect cell's highest level, moved by r²SCAN's step from its k-point to the true top, and the gap of 7.7 eV is HSE06's by our DFT code.", "The study in r²SCAN has these doubts. A charge more negative than 0 would be unusual for this defect, and isn't counted. Whether a charge more negative than 0 is stable isn't known, since that turns on an energy that this method can't give. The hybrid ran only on its structures, so a level beside a charge of −1 isn't settled here either.", "As the Fermi level rises through the gap, the defect's charge seems to go from +1 to 0, then −1, then −2, then −3. (+1/0) lies 6.01 eV above the valence-band top and 1.72 eV below the conduction-band bottom. (0/−1) isn't settled, and came out 6.02 eV above the valence-band top and 1.71 eV below the conduction-band bottom. (−1/−2) isn't settled, and came out 7.03 eV above the valence-band top and 0.70 eV below the conduction-band bottom. (−2/−3) isn't settled, and came out 7.23 eV above the valence-band top and 0.50 eV below the conduction-band bottom.", "Counting from the valence-band top, the study from r²SCAN's energies, in the same gap, has (+1/0) at 5.88 eV; (0/−1) at 5.91 eV; (−1/−2) at 6.83 eV; (−2/−3) at 7.18 eV. Not all of that study's levels are settled.", "At a charge of +1, it has 4 O at 1.99 to 2.32 Å. At a charge of 0, with one unpaired electron and 53% of the atoms' spin on one C, it has 3 O at 1.95 to 2.00 Å and 1 C at 2.26 Å. At a charge of −1, it has 3 O at 1.98 to 2.04 Å and 1 C at 2.01 Å, and one C atom has moved 0.9 Å towards it. At a charge of −2, with one unpaired electron and 59% of the atoms' spin on one C, it has 3 O at 1.96 to 2.00 Å and 1 C at 2.04 Å, and one C atom has moved 0.9 Å towards it. At a charge of −3, it has 3 O at 1.93 to 2.27 Å and 1 C at 2.14 Å, and one C atom has moved 0.9 Å towards it.", "At a charge of −1 or −2 or −3 the defect has more electrons than its kind usually holds. The extra electrons may be trapped on the host's atoms beside it, and no run shows whether they would be lower if trapped far away.", "HSE06 often makes so wide a gap too narrow, by a few tenths of an eV or, in the widest, by over 2 eV, so levels may lie further from one edge or both than is given, and one just inside the true gap may be missed."], "on_the_method": {"known_error": "This sort of defect wasn't checked systematically, but donors' levels deeper than 0.1 eV were 0.3 eV from measured ones on average, and anion vacancies' 0.5 eV."}}, "run_times": {"this_property": ["Our DFT code, r²SCAN single point (28 atoms, 3×3×3 k-mesh): 11 s on 4 vCPUs (AMD EPYC).", "Our DFT code, HSE06 single point with band energies (28 atoms, 3×3×3 k-mesh, bands at 3 k-points): 75 s on 16 vCPUs (AMD EPYC).", "Our DFT code, r²SCAN single point with band energies (28 atoms, 4×4×4 k-mesh, bands at 4 k-points): 17 s on 4 vCPUs (AMD EPYC).", "Our DFT code, r²SCAN DFPT Γ-point phonons, permittivity and Born charges with their ground state (28 atoms, 3×3×3 k-mesh, further k-points of its own for the field's response): 43 s on 16 vCPUs (AMD EPYC).", "pydefect, finite-size charge corrections, 18 runs: 1 to 3 s each on 4 vCPUs, summing to 42 s.", "Its runs, timed or not, include those on the perfect crystal, and the semilocal search for the defect's structures."]}}